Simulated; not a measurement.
{"material": "Pmmn Cu₃Sn(021) on P6/mmm TaB₂(10-11)", "family": "joints between two conductors", "design": {"substrate": "TaB2", "film": "Cu3Sn", "fit": 1}, "method": "One abrupt interface between two stoichiometric slabs in vacuum, at 0 K, with the film strained to the substrate. Indices are on the axes of each space group's standard setting. Each crystal was relaxed beforehand in r²SCAN+rVV10 in VASP. The learned potential PET-MAD ranked its faces and endings, and with D3 chose the arrangement, and but for magnetic metals and some other magnets set the film's thinning and inner displacements and each slab's far face, which DFT holds as they are. r²SCAN+rVV10 in our DFT code (PAW, 480 eV, dipole correction) relaxed up to 6 Å on each side of the interface, and the same atoms of each slab alone, for up to three pairs of endings. The values are those of the pair with the highest work of separation less the cost of its two cuts, which is the potential's less what the bare slabs gain in DFT.", "check_against_measurements": {"summary": "The works were compared with published values for 30 pairs. The 6 pairs of solid elements, whose values rest on estimated surface energies, were 0.27 J/m² off (root mean square), but the 24 of a metal on a carbide, nitride or boride, mostly measured as liquid drops and then raised by 28% (the median by which the solid metals' calculated surface energies exceed their liquids' measured surface tensions), were 1.3 J/m² too high on average, and their differences hardly beat predicting none (1.15 against 1.26 J/m²). The work functions of 41 faces, nearly all of elements, were 0.31 eV off, and 0.11 eV too low on average. Works between other compounds, and the distance, are unchecked. About a fifth of the library was added after this comparison: most of its magnets, ordered alloys and semimetals, every crystal of over 24 atoms, and those with Pr, Nd or a noble gas.", "properties": {"work of separation": {"bar": "missed, with an error in a change of 1.18 J/m², against a bar of 0.45 and 1.44 for predicting no change", "least_change_taken_as_resolved": "1.45 J/m²"}, "contact potential": {"bar": "missed, with an error in a change of 0.41 eV, against a bar of 0.30 and 0.82 for predicting no change", "least_change_taken_as_resolved": "0.45 eV"}}}, "warnings": ["Nothing tests how far the two crystals would react in time, or whether this interface could be grown. Other faces, endings or oxygen contents can give very different values."], "substrate": {"formula": "TaB2", "space_group": "P6/mmm", "lattice_lengths_A": [3.082, 3.082, 3.31], "face": "(10-11)", "cells_in_the_ending": 1, "outer_planes_before_relaxing": "B, Ta at 0.3 Å, B at 0.7 Å, B at 2.1 Å", "on_the_relaxed_bare_face": "each element's outermost atom lies at a depth of 0.0 Å for B and 0.4 Å for Ta", "bare_work_function_eV": 4.49}, "film": {"formula": "Cu3Sn", "space_group": "Pmmn", "lattice_lengths_A": [4.282, 5.459, 4.757], "face": "(021)", "cells_in_the_ending": 1, "outer_planes_before_relaxing": "Cu₃Sn, Cu₃Sn at 0.9 Å, Cu₃Sn at 2.4 Å", "on_the_relaxed_bare_face": "each element's outermost atom lies at a depth of 0.0 Å for Sn and 0.3 Å for Cu", "note": "The lattice lengths are the unstrained crystal's, and the bare levels the strained film's.", "bare_work_function_eV": 4.53}, "fit": "2 cells of Cu₃Sn(021) on 7 of TaB₂(10-11), with [100] along [10-1-2], in 91.7 Å² and 206 atoms; the film is strained by −0.7% and −1.7% in the plane and +1.5% along its normal", "values": {"work_of_separation_J_per_m2": 2.15, "shortest_distance_across_A": 2.08, "contact_potential_eV": 0.03}, "standard_errors": {}, "definitions": {"work_of_separation_J_per_m2": "The energy to part the interface into two relaxed slabs, with the film still strained.", "shortest_distance_across_A": "The shortest distance between an atom of the substrate and one of the film.", "contact_potential_eV": "The film's work function less the substrate's, on the bare faces that join."}, "search": ["the learned potential PET-MAD, with D3's dispersion, relaxed 32 placings, and has a work of separation of 2.72 J/m² for this one", "TaB₂ ends, before relaxing and in one cell of its face, in B, Ta at 0.3 Å, B at 0.7 Å, B at 2.1 Å", "Cu₃Sn ends, before relaxing and in one cell of its face, in Cu₃Sn, Cu₃Sn at 0.9 Å, Cu₃Sn at 2.4 Å"], "other_endings": [], "bonding": "shortest distance across 2.08 Å (Cu–B, the film's atom first); contacts within 1.17 times their covalent radii and 0.7 Å of both atoms' shortest: Cu–B 16.4 per nm² at 2.08–2.51 Å, Sn–B 1.1 per nm² at 2.34 Å, Cu–Ta 13.1 per nm² at 2.67–3.13 Å, Sn–Ta 5.5 per nm² at 2.99–3.18 Å", "structure": {"cell_A": [[0.0, 8.505, 0.0], [-10.787, -4.252, 0.0], [0.0, 0.0, 38.4]], "symbols": "B Ta B B Ta B B Ta B B Ta B B Ta B B Ta B B Ta B B Ta B B Ta B B Ta B B Ta B B Ta B B Ta B B Ta B B Ta B B Ta B B Ta B B Ta B B Ta B B Ta B B Ta B B Ta B B Ta B B Ta B B Ta B B Ta B B Ta B B Ta B B Ta B B Ta B B Ta B B Ta B B Ta B B Ta B B Ta B B Ta B B Ta B B Ta B B Ta B B Ta B B Ta B B Ta B Cu Cu Sn Cu Cu Sn Cu Cu Cu Cu Sn Cu Cu Sn Cu Cu Cu Cu Sn Cu Cu Sn Cu Cu Cu Cu Sn Cu Cu Sn Cu Cu Cu Cu Sn Cu Cu Sn Cu Cu Cu Cu Sn Cu Cu Sn Cu Cu Cu Cu Sn Cu Cu Sn Cu Cu Cu Cu Sn Cu Cu Sn Cu Cu Cu Cu Sn Cu Cu Sn Cu Cu Cu Cu Sn Cu Cu Sn Cu Cu", "substrate_atoms": 126, "positions_from_the_learned_potential_A": [[-9.24, 1.84, 7.63], [-7.7, 0.06, 8.03], [-7.7, 2.49, 7.9], [-7.7, 3.59, 9.67], [-9.24, 1.77, 10.02], [-9.25, 4.18, 10.35], [-7.7, 1.07, 11.74], [-7.7, 3.48, 12.08], [-9.25, 1.63, 12.43], [-9.25, 2.75, 13.82], [-7.71, 0.9, 14.16], [-7.71, 3.3, 14.5], [-9.24, 0.18, 15.9], [-9.25, 2.6, 16.23], [-7.7, 0.76, 16.58], [-7.7, 1.92, 17.99], [-9.23, 0.05, 18.26], [-9.23, 2.51, 18.63], [-6.16, 1.84, 7.63], [-4.62, 0.06, 8.03], [-4.62, 2.49, 7.9], [-4.62, 3.59, 9.67], [-6.16, 1.77, 10.02], [-6.16, 4.18, 10.35], [-4.62, 1.07, 11.74], [-4.62, 3.48, 12.08], [-6.16, 1.63, 12.43], [-6.16, 2.75, 13.82], [-4.62, 0.9, 14.16], [-4.62, 3.3, 14.51], [-6.17, 0.18, 15.89], [-6.16, 2.6, 16.23], [-4.63, 0.76, 16.59], [-4.64, 1.9, 18.0], [-6.17, 0.05, 18.26], [-6.17, 2.51, 18.64], [-7.7, -2.41, 7.63], [-6.16, 4.31, 8.03], [-6.16, -1.76, 7.9], [-6.16, -0.67, 9.67], [-7.7, -2.48, 10.02], [-7.7, -0.07, 10.35], [-6.16, 5.32, 11.74], [-6.16, -0.77, 12.08], [-7.7, -2.62, 12.43], [-7.7, -1.5, 13.82], [-6.16, 5.15, 14.15], [-6.16, -0.95, 14.5], [-7.71, 4.44, 15.87], [-7.71, -1.67, 16.2], [-6.16, 5.02, 16.55], [-6.16, -2.35, 18.0], [-7.7, 4.33, 18.21], [-7.7, -1.78, 18.54], [-3.08, 1.84, 7.63], [-1.54, 0.06, 8.03], [-1.54, 2.49, 7.9], [-1.54, 3.59, 9.67], [-3.08, 1.77, 10.02], [-3.08, 4.18, 10.35], [-1.54, 1.07, 11.74], [-1.54, 3.48, 12.08], [-3.08, 1.63, 12.43], [-3.08, 2.75, 13.82], [-1.54, 0.9, 14.16], [-1.54, 3.3, 14.51], [-3.08, 0.18, 15.91], [-3.08, 2.6, 16.25], [-1.55, 0.77, 16.6], [-1.56, 1.91, 18.05], [-3.1, 0.04, 18.27], [-3.13, 2.5, 18.66], [-4.62, 6.09, 7.63], [-3.08, 4.31, 8.03], [-3.08, 6.74, 7.9], [-3.08, -0.67, 9.67], [-4.62, 6.02, 10.02], [-4.62, -0.07, 10.35], [-3.08, 5.32, 11.74], [-3.08, -0.77, 12.08], [-4.62, 5.88, 12.43], [-4.62, -1.5, 13.82], [-3.08, 5.15, 14.16], [-3.08, -0.95, 14.51], [-4.62, 4.44, 15.89], [-4.62, -1.66, 16.22], [-3.08, 5.01, 16.59], [-3.08, 6.16, 18.01], [-4.64, 4.34, 18.25], [-4.63, -1.78, 18.65], [-10.79, -2.41, 7.63], [-9.24, 4.31, 8.03], [-9.24, -1.76, 7.9], [-9.24, -0.67, 9.67], [-10.79, -2.48, 10.02], [-10.79, -0.07, 10.35], [-9.25, -3.18, 11.74], [-9.25, -0.77, 12.08], [-10.79, -2.62, 12.43], [-0.0, 2.75, 13.82], [-9.25, -3.36, 14.15], [-9.25, -0.95, 14.51], [-0.01, 0.19, 15.9], [-0.0, 2.59, 16.23], [-9.26, -3.49, 16.56], [-9.25, -2.35, 18.0], [-10.78, -4.17, 18.28], [-10.78, -1.79, 18.63], [-1.54, 6.09, 7.63], [-10.79, 0.06, 8.03], [-10.79, 2.49, 7.9], [-10.79, 3.59, 9.67], [-1.54, 6.02, 10.02], [-1.54, -0.07, 10.35], [-10.79, 1.07, 11.74], [-10.79, 3.48, 12.08], [-1.54, 5.88, 12.43], [-1.54, 7.0, 13.82], [-0.0, 5.15, 14.16], [-0.0, 7.56, 14.51], [-1.54, 4.44, 15.91], [-1.54, 6.85, 16.23], [-10.78, 0.76, 16.59], [-10.77, 1.9, 18.0], [-1.53, 4.31, 18.29], [-1.51, 6.75, 18.58], [-0.76, 8.16, 30.51], [-3.64, -0.35, 30.41], [-6.32, -0.35, 30.77], [-8.95, -0.35, 30.42], [-10.24, -2.47, 29.91], [-2.21, 6.03, 30.15], [-4.92, 6.03, 29.86], [-7.71, -2.47, 29.82], [-4.9, -0.35, 28.3], [-7.61, -0.35, 28.22], [-10.34, -0.35, 28.21], [-2.27, -0.35, 28.23], [-3.53, 6.03, 27.61], [-6.25, 6.03, 27.49], [-8.93, -2.47, 27.47], [-1.04, 6.03, 27.47], [-8.87, -0.35, 25.96], [-0.94, -0.35, 25.9], [-3.63, -0.34, 25.91], [-6.33, -0.35, 25.87], [-7.62, -2.49, 25.12], [-10.35, -2.48, 25.17], [-2.25, 6.04, 25.17], [-5.04, 6.02, 25.04], [-2.19, -0.35, 23.61], [-4.92, -0.33, 23.53], [-7.65, -0.29, 23.52], [-10.4, -0.35, 23.58], [-0.9, 6.0, 22.91], [-3.55, 5.98, 22.72], [-6.24, -2.46, 22.86], [-9.15, -2.48, 22.81], [-6.0, -0.47, 21.25], [-9.24, -0.45, 21.28], [-0.9, 8.01, 21.2], [-3.57, -0.4, 21.09], [-5.01, 5.84, 20.58], [-7.65, -2.61, 20.7], [-10.34, -2.57, 20.58], [-2.62, 6.0, 20.15], [-0.76, 3.9, 30.51], [-3.64, 3.91, 30.41], [-6.32, 3.91, 30.77], [-8.95, 3.9, 30.42], [-10.24, 1.78, 29.91], [-2.21, 1.78, 30.15], [-4.92, 1.78, 29.86], [-7.71, 1.78, 29.82], [-4.9, 3.9, 28.3], [-7.61, 3.9, 28.22], [-10.34, 3.9, 28.21], [-2.27, 3.9, 28.23], [-3.53, 1.78, 27.61], [-6.25, 1.78, 27.49], [-8.93, 1.78, 27.47], [-1.04, 1.78, 27.47], [-8.87, 3.91, 25.96], [-0.94, 3.91, 25.9], [-3.63, 3.91, 25.91], [-6.33, 3.9, 25.87], [-7.6, 1.8, 25.16], [-10.31, 1.78, 25.16], [-2.27, 1.77, 25.13], [-5.04, 1.8, 24.99], [-2.19, 3.88, 23.66], [-5.0, 3.9, 23.43], [-7.67, 3.87, 23.43], [-10.38, 3.89, 23.56], [-0.91, 1.73, 22.84], [-3.58, 1.8, 22.61], [-6.22, 1.8, 22.71], [-9.22, 1.83, 22.56], [-6.18, 3.61, 20.58], [-9.08, 3.63, 20.56], [-1.03, 3.89, 21.27], [-3.56, 3.71, 20.63], [-4.74, 1.55, 20.13], [-7.62, 1.39, 20.5], [-10.6, 1.6, 20.14], [-2.04, 1.63, 20.23]], "relaxed_positions_A": [[-9.24, 1.84, 7.63], [-7.7, 0.06, 8.03], [-7.7, 2.49, 7.9], [-7.7, 3.59, 9.67], [-9.24, 1.77, 10.02], [-9.25, 4.18, 10.35], [-7.7, 1.07, 11.74], [-7.7, 3.48, 12.08], [-9.25, 1.63, 12.43], [-9.25, 2.75, 13.82], [-7.7, 0.91, 14.16], [-7.71, 3.31, 14.51], [-9.24, 0.21, 15.9], [-9.26, 2.62, 16.22], [-7.7, 0.77, 16.6], [-7.7, 1.93, 18.01], [-9.23, 0.06, 18.27], [-9.22, 2.52, 18.63], [-6.16, 1.84, 7.63], [-4.62, 0.06, 8.03], [-4.62, 2.49, 7.9], [-4.62, 3.59, 9.67], [-6.16, 1.77, 10.02], [-6.16, 4.18, 10.35], [-4.62, 1.07, 11.74], [-4.62, 3.48, 12.08], [-6.16, 1.63, 12.43], [-6.16, 2.75, 13.82], [-4.61, 0.91, 14.16], [-4.62, 3.31, 14.52], [-6.16, 0.21, 15.9], [-6.16, 2.61, 16.22], [-4.62, 0.77, 16.61], [-4.63, 1.92, 18.03], [-6.17, 0.06, 18.26], [-6.17, 2.51, 18.65], [-7.7, -2.41, 7.63], [-6.16, 4.31, 8.03], [-6.16, -1.76, 7.9], [-6.16, -0.67, 9.67], [-7.7, -2.48, 10.02], [-7.7, -0.07, 10.35], [-6.16, 5.32, 11.74], [-6.16, -0.77, 12.08], [-7.7, -2.62, 12.43], [-7.7, -1.5, 13.82], [-6.15, 5.16, 14.15], [-6.16, -0.94, 14.51], [-7.7, 4.46, 15.88], [-7.7, -1.66, 16.2], [-6.15, 5.04, 16.57], [-6.15, -2.33, 18.03], [-7.7, 4.36, 18.21], [-7.7, -1.76, 18.56], [-3.08, 1.84, 7.63], [-1.54, 0.06, 8.03], [-1.54, 2.49, 7.9], [-1.54, 3.59, 9.67], [-3.08, 1.77, 10.02], [-3.08, 4.18, 10.35], [-1.54, 1.07, 11.74], [-1.54, 3.48, 12.08], [-3.08, 1.63, 12.43], [-3.08, 2.75, 13.82], [-1.54, 0.91, 14.16], [-1.54, 3.31, 14.52], [-3.08, 0.21, 15.92], [-3.07, 2.61, 16.25], [-1.55, 0.78, 16.62], [-1.55, 1.92, 18.12], [-3.09, 0.06, 18.28], [-3.12, 2.52, 18.69], [-4.62, 6.09, 7.63], [-3.08, 4.31, 8.03], [-3.08, 6.74, 7.9], [-3.08, -0.67, 9.67], [-4.62, 6.02, 10.02], [-4.62, -0.07, 10.35], [-3.08, 5.32, 11.74], [-3.08, -0.77, 12.08], [-4.62, 5.88, 12.43], [-4.62, -1.5, 13.82], [-3.07, 5.16, 14.16], [-3.08, -0.94, 14.52], [-4.61, 4.46, 15.9], [-4.62, -1.65, 16.22], [-3.07, 5.02, 16.61], [-3.08, 6.18, 18.05], [-4.64, 4.36, 18.25], [-4.62, -1.76, 18.67], [-10.79, -2.41, 7.63], [-9.24, 4.31, 8.03], [-9.24, -1.76, 7.9], [-9.24, -0.67, 9.67], [-10.79, -2.48, 10.02], [-10.79, -0.07, 10.35], [-9.25, -3.18, 11.74], [-9.25, -0.77, 12.08], [-10.79, -2.62, 12.43], [0.0, 2.75, 13.82], [-9.24, -3.35, 14.15], [-9.25, -0.94, 14.52], [-0.01, 0.21, 15.91], [0.0, 2.6, 16.23], [-9.25, -3.47, 16.58], [-9.24, -2.33, 18.03], [-10.77, -4.15, 18.27], [-10.77, -1.77, 18.64], [-1.54, 6.09, 7.63], [-10.79, 0.06, 8.03], [-10.79, 2.49, 7.9], [-10.79, 3.59, 9.67], [-1.54, 6.02, 10.02], [-1.54, -0.07, 10.35], [-10.79, 1.07, 11.74], [-10.79, 3.48, 12.08], [-1.54, 5.88, 12.43], [-1.54, 7.0, 13.82], [0.0, 5.16, 14.16], [-0.0, 7.56, 14.52], [-1.53, 4.46, 15.91], [-1.55, 6.86, 16.23], [-10.77, 0.77, 16.61], [-10.77, 1.92, 18.03], [-1.53, 4.32, 18.28], [-1.51, 6.77, 18.61], [-0.77, 8.19, 30.62], [-3.65, -0.32, 30.53], [-6.33, -0.31, 30.89], [-8.96, -0.32, 30.54], [-10.25, -2.44, 30.03], [-2.22, 6.06, 30.27], [-4.93, 6.06, 29.97], [-7.72, -2.44, 29.94], [-4.91, -0.32, 28.42], [-7.62, -0.32, 28.34], [-10.35, -0.32, 28.32], [-2.28, -0.32, 28.35], [-3.54, 6.06, 27.73], [-6.26, 6.06, 27.61], [-8.94, -2.44, 27.59], [-1.05, 6.06, 27.58], [-8.88, -0.32, 26.07], [-0.95, -0.32, 26.02], [-3.64, -0.31, 26.03], [-6.34, -0.32, 25.98], [-7.62, -2.46, 25.22], [-10.35, -2.45, 25.28], [-2.26, 6.07, 25.29], [-5.05, 6.05, 25.15], [-2.23, -0.32, 23.68], [-4.94, -0.32, 23.63], [-7.69, -0.26, 23.59], [-10.41, -0.31, 23.63], [-0.96, 6.04, 23.03], [-3.59, 5.96, 22.78], [-6.27, -2.45, 22.96], [-9.18, -2.46, 22.87], [-5.99, -0.46, 21.35], [-9.27, -0.44, 21.33], [-0.89, 8.01, 21.26], [-3.57, -0.39, 21.17], [-5.03, 5.86, 20.61], [-7.67, -2.58, 20.75], [-10.38, -2.56, 20.63], [-2.63, 6.03, 20.19], [-0.77, 3.94, 30.62], [-3.65, 3.94, 30.53], [-6.33, 3.94, 30.89], [-8.96, 3.93, 30.54], [-10.25, 1.81, 30.03], [-2.22, 1.81, 30.27], [-4.93, 1.81, 29.97], [-7.72, 1.81, 29.94], [-4.91, 3.93, 28.42], [-7.62, 3.93, 28.34], [-10.35, 3.93, 28.32], [-2.28, 3.93, 28.35], [-3.54, 1.81, 27.73], [-6.26, 1.81, 27.61], [-8.94, 1.81, 27.59], [-1.05, 1.81, 27.58], [-8.88, 3.94, 26.07], [-0.95, 3.94, 26.02], [-3.64, 3.94, 26.03], [-6.34, 3.93, 25.98], [-7.6, 1.82, 25.29], [-10.32, 1.8, 25.27], [-2.25, 1.81, 25.23], [-5.04, 1.81, 25.13], [-2.17, 3.92, 23.76], [-5.06, 3.91, 23.64], [-7.72, 3.87, 23.49], [-10.44, 3.92, 23.68], [-0.94, 1.75, 22.9], [-3.62, 1.86, 22.7], [-6.22, 1.81, 22.86], [-9.33, 1.88, 22.57], [-6.2, 3.64, 20.53], [-9.07, 3.64, 20.49], [-1.07, 3.93, 21.31], [-3.58, 3.73, 20.62], [-4.74, 1.57, 20.16], [-7.61, 1.4, 20.62], [-10.55, 1.61, 20.17], [-2.14, 1.63, 20.35]], "largest_force_eV_per_A": 0.038}, "run_times": ["structure search with the learned potential PET-MAD and D3 (206 atoms): 349 s on 16 vCPUs (AMD EPYC).", "r²SCAN+rVV10 relaxation of a slab in our DFT code, 3 runs (80 to 206 atoms): 72 to 462 s each on 16 vCPUs (AMD EPYC).", "r²SCAN+rVV10 single point of a slab in our DFT code (206 atoms): 246 s on 60 vCPUs (AMD EPYC).", "r²SCAN+rVV10 single point of a slab in our DFT code, 2 runs (80 to 126 atoms): 106 to 123 s each on 16 vCPUs (AMD EPYC)."]}